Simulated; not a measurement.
{"formula": "InTaO4", "space_group": "Pnc2", "property": "surface energy and band edges", "of": {"face": "(0 0 1)", "terminations": ["2 O, with In at 0.40 Å beneath it as cut", "2 O, with Ta at 0.43 Å beneath it as cut"]}, "method": {"name": "r²SCAN on a slab", "program": "dft"}, "notes": ["The cut breaks 7.9 In–O (2.19 Å) and 7.9 Ta–O (2.20 Å) bonds per nm², for the two new faces together.", "The slab's two sides differ, so its energy and stress are their means, and any pair of numbers is in the order of the terminations.", "The slab is bare and stoichiometric. A learned potential (PET-OMat) chose its cut.", "The values leave out spin–orbit coupling.", "The remaining notes are on the crystal's structure and ground state.", "In a wide-gap oxide of Ti, V, Nb, Ta, Mo or W, the gap in r²SCAN is typically 0 to 15% below the measured edge of absorption, by our tests."], "caution": "Some of these results are doubtful; see the notes after them.", "values": {"mean_surface_energy_J_per_m2": null, "ionisation_energy_eV": null, "electron_affinity_eV": null}, "structure": {"cell": {"a": 5.237, "b": 4.804, "c": 5.774}, "sites": [["In", "2a", 0, 0, 0], ["Ta", "2b", 0.5, 0, 0.3624], ["O", "4c", 0.1922, 0.2095, 0.2879], ["O", "4c", 0.3483, 0.7409, 0.5689]], "relaxed_in": "r²SCAN", "starting_structure": "a calculated one from the Alexandria database", "slab": {"atoms": 36, "thickness_A": 17.3, "surface_cell": {"a": 4.8, "b": 5.24, "gamma": 90.0}}}, "ground_state": {"method": "r²SCAN", "program": "dft", "energy_above_hull_meV_per_atom": 30, "magnetic_order": "none"}, "notes_on_the_results": {"notes": ["As cut, the slab has an electric field inside, from a polar cut or from charge that passes between its sides, and it wasn't relaxed. Another termination of this face needn't have one. Such a field tilts a slab's levels, and makes its energy depend on its thickness. So its figures are unreliable, and none is given as a value.", "The remaining notes are on the crystal's structure and ground state.", "The crystal lies 30 meV per atom above another structure of this formula, a measured one (COD 4329321) in space group P2/c."], "on_the_method": {"known_error": "None applies, since it gives no value."}}, "run_times": {"this_property": ["The learned potential PET-OMat, first guess at the structure, which DFT may not use (12 atoms): 8 s on 4 vCPUs (AMD EPYC).", "The learned potential PET-OMat, screening and relaxations of candidate slabs, 5 runs (at most 128 atoms): from 84 s (1 face) to 6.3 min (13 faces) on 16 vCPUs, summing to 15 min.", "r²SCAN single point, 8 runs: from 16 s (36 atoms, 16 k-points, cell with vacuum) to 4.4 min (96 atoms, 48 k-points, cell with vacuum) on 16 vCPUs (AMD EPYC), summing to 8.8 min.", "r²SCAN single point, 6 runs: from 9 s (12 atoms, 100 k-points) to 27 s (36 atoms, 9 k-points, cell with vacuum) on 4 vCPUs (AMD EPYC), summing to 88 s.", "r²SCAN relaxation in a fixed cell, 2 runs (12 k-points, cell with vacuum): 28 s (60 atoms, 5 steps) and 32 s (36 atoms, 8 steps) on 16 vCPUs (AMD EPYC).", "r²SCAN single point with band energies (60 atoms, 16 k-points, bands at 38 k-points, cell with vacuum): 84 s on 16 vCPUs (Intel Xeon).", "r²SCAN single point with band energies, 2 runs (12 atoms, bands at 1 k-point): 7 s (36 k-points) and 7 s (54 k-points) on 4 vCPUs (AMD EPYC).", "HSE06 single point with band energies (12 atoms, 36 k-points, bands at 2 k-points): 18 s on 16 vCPUs (AMD EPYC).", "HSE06 single point (36 atoms, 9 k-points, cell with vacuum): 54 s on 16 vCPUs (AMD EPYC).", "Together these used 7.5 vCPU-hours.", "These runs were for 5 cuts of its faces together."]}}